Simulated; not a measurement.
{"capacitor": "A film of wurtzite Al₀.₆₇Sc₀.₃₃N (0001), 8 cation planes thick, at the polar bulk's lattice, between Al-ended CoAl(001) electrodes", "model": "It's a periodic stack at 0 K, which starts as one domain with abrupt, coherent interfaces, though the search may move their outermost anions. One slab of the electrode joins the film's top to the next image's bottom, which shorts the capacitor. The cell's area is 82.9 Å², each plane has 9 of the film's cations, and the electrodes are strained onto it. The alloy is one ordered arrangement, with the same composition in every layer, and its rarer cations in zigzag chains of neighbours across the film, so its gap can differ from a random alloy's. Unless a change is named, the film starts stoichiometric, in whole bilayers. Polarisation is counted from the flat, layered form's, so it points to the metal-polar face.", "method": "Plane-wave PAW DFT in VASP 6.6.1 at 520 eV, with 3 irreducible k-points, Gaussian smearing of 0.15 eV and no spin. For each face the learned potential PET-MAD proposed structures, from a basin-hopping search of the registry and the outermost atoms' places, at one orientation of the electrode. Where it found several low ones, they were ranked by three DFT steps each, in a film of 6 cation planes whose middle was held as in the bulk. The whole stack's atoms and its third cell vector were then relaxed in r²SCAN+rVV10, with PET-MAD proposing the steps. Every other method is a single point on that structure. A barrier is the distance from the Fermi level to the film's band edge, extrapolated to its outermost cations along the straight line of the electrostatic potential at its middle's atoms, whose slope is the field. In a polar (001) fluorite that line is fitted with a tail from each face, which falls to 31% a plane, so its field is the one that the middle would have without the faces' distortions. r²SCAN+rVV10's edges are those of a crystal that repeats the film's middle, on a Γ-centred mesh and without spin–orbit coupling. Each other method's edges are those, moved by its difference from r²SCAN+rVV10 in the bulk. r²SCAN+rVV10, PBEsol, LDA and RPBE, whose gaps are too small, are each self-consistent in the whole stack. The values with HSE06's edges keep r²SCAN+rVV10's potential and Fermi level in the stack. The polarisation is the Berry phase of the crystal that repeats the middle, and the displacement field adds the electrons' response to the film's field, by PBEsol's optical permittivity. A layer's offset is null where it lacks a fifth or more of the bulk's anions. A contact is a pair within 1.2 times the sum of its covalent radii, and isn't a bond where anions lie between two metals.", "known_errors": "These ideal interfaces miss our marks against measured ones, which are rough, oxidised and full of defects. Our 52 barriers with HSE06's edges are a mean of 0.6 eV (28%) off, counting three that we couldn't calculate as wholly wrong, and their changes between electrodes 0.47 eV (94%), with 71% of signs right. In GaN the Fermi level always came out too near the valence band, by up to 1.2 eV. In our own tests, HSE06 in the whole stack differed from its edges alone by a mean of 0.15 eV, and by up to 0.7 (25%). An electrode twice as thick moved two stacks' barriers by up to 0.07 eV (3%), and Quantum ESPRESSO matched VASP's PBEsol barriers to a mean of 0.01 eV (under 1%). The barriers' changes on switching also miss our mark. Eight are a mean of 0.7 eV (130%) from measured ones, which is worse than guessing no change. SrRuO₃'s screening length on BaTiO₃ is 2.1 and 3.4 times two measured ones. An electrode twice as thick moved two stacks' changes by 0.05 eV (14 and 10%). Faces of nearly the same energy can have very different barriers, and the search can miss a lower one. Between HfO₂, Hf₀.₅Zr₀.₅O₂ and ZrO₂ on one electrode, beyond the usual shift between those films, 30% of the barriers differed by over 0.25 eV (14% of their mean), and the worst by 2.5 eV, which can reverse the change on switching. So such a difference may come from the face that was found, and not from the film or electrode.", "numerical_checks": "The relaxation took 5 DFT points, and left a largest force of 0.026 eV/Å. A single point with spin ended with moments of up to 0.96 µB, on Co, and an energy 1.041 eV a cell lower. A finer k-mesh moves PBEsol's barriers by up to 0.011 eV (0.4% of its gap), and the voltage across the film from 0.803 to 0.807 V (by 1%). Spin moves r²SCAN+rVV10's barriers by up to 0.160 eV (4.9% of its gap), and the voltage across the film from 0.909 to 0.656 V (by 28%).", "the_film's_bulk": {"lattice": "stress-free", "atoms_in_its_cell": 12, "that_cell's_r²SCAN+rVV10_edges_A": [5.636, 5.657, 4.96], "angles_deg": [90.0, 90.0, 119.9], "gaps_eV": {"r²SCAN+rVV10": 3.28, "PBEsol": 2.8, "LDA": 2.75, "RPBE": 2.94, "TASK": 3.93, "HSE06": 4.2}, "the_polar_phase's_r²SCAN+rVV10_polarisation_across_the_film_uC_per_cm2": 106.3, "its_PBEsol_optical_permittivity": 5.7}, "the_electrodes": {"crystal": "CsCl-type CoAl", "face": "Al-ended CoAl(001)", "r²SCAN+rVV10_bulk_a_b_c_A": [2.817, 2.817, 2.817], "principal_strains_to_fit_the_film_percent": [4.5, 0.1], "atomic_planes": 7, "atoms_in_its_first_plane": {"Al": 10}}, "on_switching": {"about": "The downward state is the upward one inverted. Each polarity has its own lowest interfaces, so these include any change in their bonding or registry, which a real electrode may not follow. The effective screening length is ε₀ times the barrier's change over the displacement field's, and is negative where that bonding outweighs the imperfect screening.", "either_electrode": {"electron_barrier_with_the_polarisation_pointing_away_less_towards_it_eV": {"r²SCAN+rVV10": -0.91, "PBEsol": -0.8, "LDA": -0.79, "RPBE": -0.82, "the_methods_agree_in_sign": "yes", "PBEsol_on_a_finer_k-mesh": -0.81, "r²SCAN+rVV10_with_spin": -0.66}, "r²SCAN+rVV10_effective_screening_length_A": -0.035}}, "polarised_upwards": {"outcome": "It stays polar, with 104% of the bulk's polarisation across its middle.", "between_the_outermost_cation_planes_A": 17.49, "barriers_at_the_bottom_and_top_eV": {"HSE06's edges on r²SCAN+rVV10's line-up": {"for_electrons": [0.97, 1.88], "for_holes": [3.33, 2.42]}, "r²SCAN+rVV10": {"for_electrons": [0.63, 1.54], "for_holes": [2.76, 1.85]}, "PBEsol": {"for_electrons": [0.43, 1.23], "for_holes": [2.47, 1.67]}, "LDA": {"for_electrons": [0.37, 1.16], "for_holes": [2.48, 1.69]}, "RPBE": {"for_electrons": [0.54, 1.36], "for_holes": [2.5, 1.68]}, "PBEsol_on_a_finer_k-mesh": {"for_electrons": [0.43, 1.24], "for_holes": [2.46, 1.66]}, "r²SCAN+rVV10_with_spin": {"for_electrons": [0.72, 1.38], "for_holes": [2.66, 2.01]}}, "upward_field_in_the_film_MV_per_cm": {"r²SCAN+rVV10": 5.2, "PBEsol": 4.6, "LDA": 4.5, "RPBE": 4.7}, "r²SCAN+rVV10_in_the_middle": {"upward_polarisation_of_its_structure_at_no_field_uC_per_cm2": 111.0, "upward_displacement_field_uC_per_cm2": 113.6, "strain_across_the_film_percent": 0.6}, "r²SCAN+rVV10_cation_planes_from_the_bottom": {"height_A": [0.0, 2.5, 5.0, 7.49, 9.99, 12.48, 14.96, 17.49], "cations'_offset_above_their_layer's_anions_A": [0.55, 0.53, 0.53, 0.53, 0.53, 0.53, 0.52, 0.57], "that_offset_in_the_bulk_A": [0.5, 0.5, 0.5, 0.5, 0.5, 0.5, 0.5, 0.5], "states_at_the_Fermi_level_per_eV_and_cation": [0.013, 0.0012, 0.00023, 5.5e-05, 0.00025, 0.0013, 0.012, 0.087], "cations'_mean_Bader_charge_e": [2.21, 2.23, 2.23, 2.23, 2.23, 2.23, 2.23, 2.0]}, "r²SCAN+rVV10_interfaces": {"bottom": {"outermost_cations_to_the_electrode's_first_plane_A": 2.49, "that_plane's_buckling_A": 0.49, "outermost_non-metals'_heights_beyond_those_cations_A": {"N": [0.41, 0.41, 0.49, 0.55, 0.56, 0.59, 0.6, 0.66, 0.66]}, "contacts_from_the_film_to_the_electrode": [{"pair": "N–Al", "per_nm2": 10.9, "shortest_and_mean_A": [1.89, 1.97]}, {"pair": "Al–Al", "per_nm2": 4.8, "shortest_and_mean_A": [2.83, 2.85]}, {"pair": "Sc–Al", "per_nm2": 9.6, "shortest_and_mean_A": [2.92, 3.06]}], "Bader_charge_of_the_electrode's_nearer_half_e_per_nm2": 6.39, "outermost_non-metals'_mean_Bader_charges_e": {"N": -2.28}, "search": "Of 192 structures relaxed on PET-MAD, no other was distinct and low enough to try in DFT."}, "top": {"outermost_cations_to_the_electrode's_first_plane_A": 2.76, "that_plane's_buckling_A": 0.17, "outermost_non-metals'_heights_beyond_those_cations_A": {"N": [-0.63, -0.62, -0.59, -0.59, -0.57, -0.57, -0.53, -0.53, -0.47]}, "contacts_from_the_film_to_the_electrode": [{"pair": "Al–Al", "per_nm2": 4.8, "shortest_and_mean_A": [2.78, 2.8]}, {"pair": "Sc–Al", "per_nm2": 6.0, "shortest_and_mean_A": [3.0, 3.19]}], "Bader_charge_of_the_electrode's_nearer_half_e_per_nm2": -3.0, "outermost_non-metals'_mean_Bader_charges_e": {"N": -2.24}, "search": "PET-MAD relaxed 192 structures, and DFT tried 4. In J/m² over the chosen one they had 0.00, 0.00, 0.01, 0.10 in r²SCAN+rVV10, roughly, and 0.00, 0.01, 0.04, 0.06 on PET-MAD."}}, "r²SCAN+rVV10_structure": {"formula": "Sc24N72Al88Co30", "cell_A": [[5.636, 0.0, 0.0], [-2.818, 14.715, 0.0], [2.438, 3.874, 31.184]], "only_these_atoms_are_printed": "those from 0.7 Å inside the outermost cations' planes to 3.7 Å outside", "atoms_x_y_z_A": "Al 1.75 4.91 -2.86; Al 1.73 7.58 -2.50; Al 1.73 2.23 -2.50; Al -1.08 7.90 -2.49; Al 4.64 4.90 -2.48; Al 4.56 1.91 -2.48; Al 1.81 13.51 -2.44; Al -1.00 11.01 -2.44; Al 1.85 10.51 -2.37; Al -0.97 14.02 -2.37; N 1.75 2.97 -0.66; N 1.75 6.83 -0.66; N -1.07 7.99 -0.60; N 4.56 1.82 -0.59; N -0.93 11.46 -0.56; N 1.89 13.06 -0.55; N -0.81 4.90 -0.49; N -0.77 14.55 -0.41; N 2.05 9.97 -0.41; Sc 2.74 4.90 -0.12; Al -0.01 3.23 -0.02; Al -0.01 6.58 -0.02; Sc 0.00 0.10 -0.01; Sc 0.00 9.71 -0.01; Al 2.83 1.58 0.03; Al 2.83 8.22 0.03; Al 0.11 12.95 0.06; Al 2.93 11.57 0.06; N 0.09 12.95 16.86; N 2.91 1.77 16.87; N 0.10 3.13 16.90; N 2.92 11.59 16.90; N 0.07 6.68 16.92; N 2.88 8.04 16.92; N 2.70 4.89 16.96; N -0.12 9.83 16.96; N 5.51 0.00 17.02; Sc 1.95 0.00 17.41; Al -0.91 11.48 17.49; Al 1.87 13.05 17.49; Al 1.91 3.24 17.50; Sc -0.90 4.89 17.50; Al 4.69 1.67 17.50; Al -0.94 8.18 17.51; Al 1.88 6.53 17.51; Sc 1.91 9.83 17.52; Al 1.35 11.82 20.20; Al 4.18 2.83 20.20; Al -1.40 8.71 20.21; Al -1.38 11.77 20.21; Al 1.44 2.86 20.22; Al 1.41 5.87 20.22; Al 1.33 14.68 20.24; Al 1.35 8.69 20.31; Al 4.19 5.88 20.33; Al -1.38 14.68 20.37"}}, "notes_on_the_results": {"doubts": ["In this stack, spin moves r²SCAN+rVV10's barriers by up to 0.160 eV (4.9% of its gap), and the voltage across the film from 0.909 to 0.656 V (by 28%)."]}, "run_times": ["r²SCAN+rVV10 relaxation of the film's bulk crystal in VASP (12 atoms): 1,844 s on 32 vCPUs (AMD EPYC).", "r²SCAN+rVV10, PBEsol, LDA, RPBE, TASK band edges of the film's bulk crystal in VASP (12 atoms): 82 s on 32 vCPUs (Intel Xeon).", "HSE06 band edges of the film's bulk crystal in VASP (12 atoms): 927 s on 32 vCPUs (AMD EPYC).", "r²SCAN+rVV10 Berry phases and PBEsol optical permittivity of the film's bulk crystal in VASP (12 atoms): 672 s on 32 vCPUs (AMD EPYC).", "r²SCAN+rVV10 relaxation of an electrode's bulk crystal in VASP (2 atoms): 168 s on 16 vCPUs (AMD EPYC).", "search for an interface's structure with the learned potential PET-MAD, 2 runs (142 atoms): 555 to 848 s each on 32 vCPUs (AMD EPYC, Intel Xeon).", "first relaxation of a capacitor with the learned potential PET-MAD, 5 runs (178 to 214 atoms): 17 to 57 s each on 8 vCPUs (AMD EPYC, Intel Xeon).", "r²SCAN+rVV10 relaxation of a capacitor in VASP, with steps from PET-MAD, 5 runs (178 to 214 atoms): 2,749 to 11,515 s each on 32 vCPUs (AMD EPYC, Intel Xeon).", "r²SCAN+rVV10 single point of a capacitor in VASP, with Bader charges by critic2 (214 atoms): 2,385 s on 32 vCPUs (AMD EPYC).", "PBEsol, LDA, RPBE single points of a capacitor in VASP (214 atoms): 2,890 s on 32 vCPUs (AMD EPYC).", "PBEsol single point of a capacitor in VASP (214 atoms): 2,379 s on 32 vCPUs (AMD EPYC).", "r²SCAN+rVV10 single point of a capacitor with spin in VASP (214 atoms): 5,157 s on 32 vCPUs (AMD EPYC).", "single points of a capacitor in VASP, with no result: 3,920 s on 32 vCPUs (AMD EPYC).", "r²SCAN+rVV10 band edges and Berry phase of a crystal that repeats the film's middle in VASP (12 atoms): 94 s on 32 vCPUs (AMD EPYC)."]}